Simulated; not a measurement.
{"formula": "SrAgCu2F8", "space_group": "I-4", "property": "magnetic ground state among collinear orders", "method": {"name": "r²SCAN", "program": "dft", "known_error": "On oxides and halides that come out as metals without a U in our tests, it told rightly whether a magnet has a net moment or is an antiferromagnet in 25 of 44, and gave moments to 32 of 38 that have no magnetic order. Its competing phases and elements may have used any of our builds. Put on one zero, their energies agreed within 0.13 meV per atom in nine of ten, but about one magnetic run in fifty ended in another state."}, "notes": ["The moments are spins alone, and a site's is that within a sphere whose radius is about 0.4 of its atom's shortest bond.", "A label such as Cu1 counts that element's sites, in the structure's order.", "The polarisation is averaged over about 0.1 eV.", "Without a U, r²SCAN can turn an insulating oxide or halide with moments into a metal.", "r²SCAN can give a metal moments that are too large, or that the real one lacks, and can choose the wrong order."], "caution": "Some of these results are doubtful; see the notes after them.", "structure": {"cell": {"a": 5.593, "c": 9.908}, "sites": [["Ag", "2a", 0, 0, 0], ["Sr", "2c", 0, 0.5, 0.25], ["Cu", "2b", 0, 0, 0.5], ["Cu", "2d", 0, 0.5, 0.75], ["F", "8g", 0.1109, 0.1963, 0.7701], ["F", "8g", 0.1424, 0.6999, 0.4766]], "relaxed_in": "r²SCAN", "starting_structure": "a calculated one from the Alexandria database"}, "values": {"magnetic_order": "ferrimagnetic", "kind_of_order_is_decided_in_this_method": false, "net_moment_μB_per_formula_unit": 1.0, "magnetisation_T": 0.075, "site_moments_μB": {"Ag": -0.28, "Cu1": 0.61, "Cu2": 0.48, "F1": 0.03}, "spin_polarisation_at_fermi_level_percent": 100, "whole_band_gap_of_the_insulating_spin_eV": 1.92, "list_of_orders": [{"order": "the ground state's order (spins opposed in all of the Ag–Cu2 pairs at 3.74 Å, none of the Cu1–Cu2 pairs at 3.74 Å and all of the Ag–Cu1 pairs at 3.96 Å)", "energy_meV_per_magnetic_atom": 0}, {"order": "spins opposed in half of the Ag–Cu2 pairs at 3.74 Å, half of the Cu1–Cu2 pairs at 3.74 Å and all of the Ag–Cu1 pairs at 3.96 Å", "energy_meV_per_magnetic_atom": 1.6}, {"order": "spins opposed in none of the Ag–Cu2 pairs at 3.74 Å, all of the Cu1–Cu2 pairs at 3.74 Å and all of the Ag–Cu1 pairs at 3.96 Å", "energy_meV_per_magnetic_atom": 2.9}]}, "ground_state": {"method": "r²SCAN", "program": "dft", "energy_above_hull_meV_per_atom": 105}, "notes_on_the_results": {"notes": ["By their coarse meshes of k-points, the list's energies can be several meV off.", "The magnetic order is undecided, since the lowest states are too close to rank with confidence. One of them has opposed spins and no net moment, and the values are for another. The pairs that F bridges at over 140° are Ag–F–Cu at 3.96 Å (142°), all opposed.", "This is the lowest state found from 13 collinear starts. The list's distances and energies, per Cu, are from rougher runs with fewer k-points, on the structure relaxed from parallel spins. Some spins of a parallel start turned over by themselves, so there is no relaxed parallel state to compare with. The list leaves out further states, from +31 up.", "It is a half-metal, with its gap in the minority spin."]}}